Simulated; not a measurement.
{"formula": "Hf2ZrP", "space_group": "Cmcm", "property": "Bader charges", "method": {"name": "r²SCAN, with Bader's analysis of the density", "program": "our DFT code", "known_error": "In our tests on over 100 crystals, our DFT code's and VASP's mean charges of an element differed by 0.01 e in the median, and by about 0.3 e at most, in perchlorates, where our DFT code's match a calculation with all the electrons."}, "notes": ["A Bader charge is not an oxidation state: in a salt it's usually smaller, and in an alloy it also counts how the atoms share the space.", "Our own script averages the atoms' charges, and gives any maximum of the density on a bond between two like atoms of a non-metal or metalloid to those atoms.", "Electrons between the atoms, as in an electride, count as an atom's unless the density has a maximum there.", "The values leave out spin–orbit coupling."], "values": {"mean_charges_e": {"Hf": 0.53, "Zr": 0.94, "P": -2.01}, "mean_basin_volumes_Å3": {"Hf": 19.1, "Zr": 17.6, "P": 21.7}}, "structure": {"cell": {"a": 3.595, "b": 10.386, "c": 8.307}, "sites": [["Hf", "8f", 0, 0.1386, 0.0437], ["Zr", "4c", 0, 0.4389, 0.25], ["P", "4c", 0, 0.7307, 0.25]], "relaxed_in": "r²SCAN", "starting_structure": "a calculated one from the Alexandria database"}, "ground_state": {"method": "r²SCAN", "program": "our DFT code", "energy_above_hull_meV_per_atom": 2, "magnetic_order": "none"}, "run_times": {"this_property": ["Our DFT code, r²SCAN single point with Bader charges (8 atoms, 576 k-points): 42 s on 4 vCPUs (AMD EPYC)."]}}